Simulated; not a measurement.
{"formula": "Ca4Zn3FeSi8O24", "space_group": "P1", "property": "magnetic ground state among collinear orders", "method": {"name": "r²SCAN+U (U = 2.5 eV on Fe)", "program": "dft", "known_error": "On oxides and halides with a U in our tests, it told rightly whether a magnet has a net moment or is an antiferromagnet in 158 of 184, missed measured ordered moments by 0.3 μB on average, and gave an order to 10 of 11 that really have none. Its competing phases and elements may have used any of our builds. Put on one zero, their energies agreed within 0.13 meV per atom in nine of ten, but about one magnetic run in fifty ended in another state."}, "notes": ["The moments are spins alone, and a site's is that within a sphere whose radius is about 0.4 of its atom's shortest bond.", "A label such as O20 counts that element's sites, in the structure's order.", "In our tests on oxides, the gap in r²SCAN with a U missed measured ones by 0.5 eV on average, and was about as often too wide as too narrow."], "caution": "Some of these results are doubtful; see the notes after them.", "values": {"magnetic_order": "ferromagnetic", "kind_of_order_is_decided_in_this_method": false, "net_moment_μB_per_formula_unit": 4.0, "magnetisation_T": 0.1, "site_moments_μB": {"Fe": 3.46, "O20": 0.04}, "list_of_orders": [{"order": "spins opposed in none of the Fe–Fe pairs at 5.26 Å, all at 6.63 Å and all at 13.32 Å", "energy_meV_per_magnetic_atom": -0.5}, {"order": "spins opposed in none of the Fe–Fe pairs at 5.26 Å, all at 6.63 Å and none at 13.32 Å", "energy_meV_per_magnetic_atom": -0.5}, {"order": "spins opposed in all of the Fe–Fe pairs at 5.26 Å, all at 6.63 Å and none at 13.32 Å", "energy_meV_per_magnetic_atom": -0.4}, {"order": "spins opposed in all of the Fe–Fe pairs at 5.26 Å, all at 6.63 Å and all at 13.32 Å", "energy_meV_per_magnetic_atom": -0.4}, {"order": "parallel spins", "energy_meV_per_magnetic_atom": 0}]}, "structure": {"cell": {"a": 5.259, "b": 6.633, "c": 13.322, "alpha": 90.73, "beta": 101.26, "gamma": 101.46}, "sites": [["Ca", "1a", 0, 0, 0], ["Ca", "1a", 0.2006, 0.3996, 0.7031], ["Ca", "1a", 0.4941, 0.9955, 0.5009], ["Ca", "1a", 0.7018, 0.3973, 0.2007], ["Zn", "1a", 0.3048, 0.6044, 0.3038], ["Zn", "1a", 0.3976, 0.7935, 0.8988], ["Zn", "1a", 0.8031, 0.6051, 0.805], ["Fe", "1a", 0.8966, 0.7908, 0.3976], ["Si", "1a", 0.0606, 0.5061, 0.0413], ["Si", "1a", 0.1408, 0.8932, 0.6638], ["Si", "1a", 0.2369, 0.0778, 0.253], ["Si", "1a", 0.4682, 0.3206, 0.9486], ["Si", "1a", 0.5563, 0.5037, 0.542], ["Si", "1a", 0.6427, 0.8913, 0.1602], ["Si", "1a", 0.7328, 0.0788, 0.7553], ["Si", "1a", 0.9653, 0.3185, 0.4494], ["O", "1a", 0.0599, 0.6726, 0.9549], ["O", "1a", 0.0819, 0.5867, 0.1563], ["O", "1a", 0.1188, 0.81, 0.5495], ["O", "1a", 0.1417, 0.727, 0.7505], ["O", "1a", 0.2395, 0.9053, 0.3361], ["O", "1a", 0.2685, 0.3285, 0.5182], ["O", "1a", 0.2917, 0.3689, 0.0359], ["O", "1a", 0.3346, 0.0903, 0.9076], ["O", "1a", 0.3678, 0.3087, 0.2941], ["O", "1a", 0.4137, 0.0308, 0.1657], ["O", "1a", 0.428, 0.0693, 0.6876], ["O", "1a", 0.4706, 0.4941, 0.8657], ["O", "1a", 0.5507, 0.6682, 0.455], ["O", "1a", 0.5817, 0.5851, 0.6571], ["O", "1a", 0.6207, 0.8114, 0.0453], ["O", "1a", 0.6402, 0.723, 0.2456], ["O", "1a", 0.7305, 0.9043, 0.8378], ["O", "1a", 0.7727, 0.3306, 0.017], ["O", "1a", 0.7862, 0.3658, 0.5355], ["O", "1a", 0.8362, 0.0867, 0.4092], ["O", "1a", 0.8675, 0.3089, 0.7967], ["O", "1a", 0.9093, 0.0305, 0.6682], ["O", "1a", 0.9312, 0.066, 0.1854], ["O", "1a", 0.9673, 0.4909, 0.3655]], "relaxed_in": "r²SCAN+U (U = 2.5 eV on Fe)", "starting_structure": "a calculated one from the Materials Project"}, "ground_state": {"method": "r²SCAN+U", "program": "dft", "energy_above_hull_meV_per_atom": 8}, "notes_on_the_results": {"notes": ["By their coarse meshes of k-points, the list's energies can be several meV off.", "The lowest orders that were compared lie within 1 meV per magnetic atom of each other, so in this method the crystal would order only below about 10 K, if at all, unless other pairs of spins couple more strongly.", "The magnetic order is undecided, since the lowest states are too close to rank with confidence. One of them has opposed spins and no net moment, and the values are for another.", "No state is clearly lower than this one, of those found from nine collinear starts. The list's distances and energies, per Fe, are from rougher runs with fewer k-points, on the structure relaxed from parallel spins. With the full k-points, and relaxed only where that promised a gain, the best other state lies 0.5 meV per Fe lower. That is so slight that parallel spins are shown by convention. The list leaves out further states, from 0.0 up.", "The electrons with a U may settle in several states, and this is the lowest that a search found in this cell."]}}